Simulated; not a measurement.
{"formula": "Ca2Ge(PO4)2·2H2O", "space_group": "P-1", "property": "refractive index and optical absorption", "method": {"name": "r²SCAN by independent particles, moved to HSE06's gap, without excitons, local fields, phonons or spin–orbit coupling", "program": "dft", "known_error": "In our tests on 54 crystals with direct gaps over 1.2 eV, it missed the refractive index measured below the gap by 3% on average, while Abbe numbers were about a quarter too high, and absorption near the edge was often only half the measured."}, "notes": ["Coordinates of k are in the reciprocal axes of the conventional cell.", "The remaining notes are on the crystal's structure and ground state.", "The gap in r²SCAN is typically 20 to 30% too narrow, by our tests."], "values": {"refractive_index_at_long_wavelengths": 1.75, "electronic_permittivity": 3.05, "refractive_index_at_589_nm": 1.77, "refractive_index_at_589_nm_by_polarisation": {"at 16° from c": 1.75, "at 29° from b": 1.78, "at 51° from a": 1.79}, "birefringence_at_long_wavelengths": 0.035, "birefringence_at_589_nm": 0.037, "abbe_number": 42, "onset_of_direct_absorption_at_1_per_μm_eV": 5.46, "onset_above_band_gap_eV": 0.28, "onset_of_direct_absorption_at_10_per_μm_eV": 5.64, "direct_absorption_at_589_nm_per_μm": 0, "efficiency_of_an_ideal_solar_cell_0.5_μm_thick_by_direct_absorption_percent": 0.0}, "structure": {"cell": {"a": 5.585, "b": 5.939, "c": 6.584, "alpha": 91.21, "beta": 101.38, "gamma": 109.17}, "sites": [["Ca", "2i", 0.3404, 0.6098, 0.232], ["Ge", "1a", 0, 0, 0], ["H", "2i", 0.0755, 0.2911, 0.6409], ["H", "2i", 0.1913, 0.9203, 0.4518], ["P", "2i", 0.3513, 0.7418, 0.7679], ["O", "2i", 0.0719, 0.8332, 0.3197], ["O", "2i", 0.1181, 0.676, 0.8779], ["O", "2i", 0.3077, 0.5422, 0.5952], ["O", "2i", 0.3938, 0.9854, 0.6845], ["O", "2i", 0.4085, 0.2643, 0.0673]], "relaxed_in": "r²SCAN", "starting_structure": "a calculated one from the Open Quantum Materials Database"}, "ground_state": {"method": "r²SCAN", "program": "dft", "energy_above_hull_meV_per_atom": 75, "magnetic_order": "none"}, "notes_on_the_results": {"notes": ["Every transition is moved up by 0.92 eV, which makes the least direct gap 5.46 eV, as in HSE06. The band gap in HSE06 is 5.19 eV, and without phonons nothing is absorbed between the two.", "The transition across r²SCAN's least direct gap, at the zone-boundary point k = (0.5, 0, −0.5), is allowed: its Kane energy 2|p|²/m is 1.06 eV, as a mean over polarisations.", "Some polarisation reaches 1 per μm at 5.46 eV, and at 5.77 eV all of them do, a spread of 0.31 eV. The first polarisation lies at 38° from a and the last at 39° from b, 73° apart.", "Up to 12 eV, the mean ε₂, smoothed by 0.1 eV, has peaks of 3.0 at 5.9 eV, 1.9 at 6.7 eV, 2.8 at 8.4 eV and 3.0 at 9.4 eV.", "The onsets share the error of HSE06's gap. In our tests on crystals other than halides to which it gave 4 to 6 eV, HSE06 missed 14 measured band gaps by 0.4 eV on average, nearly always too narrow, and 28 edges of absorption by as much, either way."]}, "run_times": {"this_property": ["HSE06 single point with band energies (19 atoms, 36 k-points, bands at 7 k-points): 8 s on 16 vCPUs (AMD EPYC).", "r²SCAN single point with independent-particle optics (19 atoms, 100 k-points, 113 bands, k·p interpolation between the k-points): 13 s on 16 vCPUs (AMD EPYC).", "r²SCAN single point with independent-particle optics (19 atoms, 100 k-points, 1 k-point for the optics, 43 empty bands): 15 s on 16 vCPUs (Intel Xeon).", "Together these used 9.6 vCPU-minutes."]}}